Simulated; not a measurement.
{"formula": "TiSn2V2S6", "space_group": "C2/m", "property": "relaxed structure and formation energy", "method": {"name": "r²SCAN", "program": "dft", "known_error": "On magnetic metals in our tests, it missed measured formation enthalpies by 0.08 eV per atom and volumes by 2% on average. Its competing phases and elements may have used any of our builds. Put on one zero, their energies agreed within 0.13 meV per atom in nine of ten, but about one magnetic run in fifty ended in another state."}, "notes": ["A learned potential took the relaxation's first steps, and DFT finished it. No distortion of lower symmetry was looked for, except any that an order of spins or orbitals brings, so the crystal may be unstable against one.", "The values with spin–orbit coupling rest on a further run, with no atom moved and the spins started along c. All the others leave it out.", "The hull is built from a list of measured and predicted phases of these elements, in the same method. Most of those were relaxed by a learned potential and then loosely by DFT, which in a few left the potential's cell as it was.", "In our tests the cohesive energies of 22 transition metals missed by 0.4 eV per atom on average, and a compound carries its elements' errors in proportion.", "The states at the Fermi level are averaged over about 0.1 eV.", "A label such as S1 counts that element's sites, in the structure's order.", "Our list of phases has no other structure of this formula, so none was compared.", "Without a U, r²SCAN can turn an insulating sulfide or selenide with moments into a metal, as r²SCAN did GaV₄S₈ in our tests, though most such metals had no gap in HSE06 either.", "r²SCAN can give a metal moments that are too large, or that the real one lacks, and can choose the wrong order."], "caution": "Some of these results are doubtful; see the notes after them.", "values": {"formation_energy_eV_per_atom": -1.01, "energy_above_hull_meV_per_atom": 82, "cohesive_energy_eV_per_atom": 4.49, "band_gap_eV": 0.0, "states_at_fermi_level_per_eV_per_atom": 0.26, "unenhanced_sommerfeld_coefficient_mJ_per_K2_per_mol_of_atoms": 0.6, "density_g_per_cm3": 4.15, "volume_Å3_per_atom": 21.1, "magnetic_order": "antiferromagnetic", "kind_of_order_is_decided_in_this_method": true, "net_moment_μB_per_formula_unit": 0.0, "formation_energy_with_spin_orbit_eV_per_atom": -1.007, "band_gap_with_spin_orbit_eV": 0.0, "states_at_fermi_level_with_spin_orbit_per_eV_per_atom": 0.26, "dimensions_of_bonding": 3, "is_polar": false, "nearest_neighbours_Å": {"V–S": 2.4, "Ti–S": 2.41, "Sn–S": 2.67}, "neighbours": {"Ti": "6 S (4 at 2.41 and 2 at 2.46 Å) [TiS₆ octahedron]", "Sn": "4 S (2 at 2.67 and 2 at 3.15 Å, the nearest two 125° apart) and 2 Sn at 3.11 Å", "V": "6 S (2 at 2.40, 2 at 2.43 and 2 at 2.50 Å) and 1 V at 3.18 Å [VS₆ octahedron, angles 84 to 97°]", "S1": "2 V at 2.40 Å, 1 Ti at 2.46 Å and 2 Sn at 3.15 Å", "S2": "1 Ti at 2.41 Å, 2 V at 2.43 and 2.50 Å and 1 Sn at 2.67 Å"}, "shortest_distances_of_other_pairs_Å": {"Ti–V": 3.41, "Sn–V": 3.9}, "lowest_mixture_of_other_formulas": [{"formula": "V3S4", "space_group": "C2/m", "share_of_atoms": 0.353, "formation_energy_eV_per_atom": -1.304, "structure_is_from": "the Materials Project"}, {"formula": "SnS", "space_group": "Pnma", "share_of_atoms": 0.323, "formation_energy_eV_per_atom": -0.488, "structure_is_from": "the Materials Project"}, {"formula": "Ti3VS6", "space_group": "R-3", "share_of_atoms": 0.303, "formation_energy_eV_per_atom": -1.562, "structure_is_from": "the Materials Project"}, {"formula": "Sn", "share_of_atoms": 0.02}], "energy_above_that_mixture_meV_per_atom": 82}, "structure": {"cell": {"a": 6.036, "b": 10.342, "c": 7.694, "beta": 104.84}, "sites": [["Ti", "2a", 0, 0, 0], ["Sn", "4h", 0, 0.287, 0.5], ["V", "4g", 0, 0.3465, 0], ["S", "4i", 0.3921, 0, 0.1977], ["S", "8j", 0.1057, 0.1673, 0.8187]], "relaxed_in": "r²SCAN", "before_relaxation": {"source": "a calculated one from the Alexandria database", "space_group": "C2/m", "cell": {"a": 5.845, "b": 10.104, "c": 7.854, "beta": 104.78}, "sites": [["Ti", "2a", 0, 0, 0], ["Sn", "4h", 0, 0.2933, 0.5], ["V", "4g", 0, 0.3621, 0], ["S", "4i", 0.3969, 0, 0.2046], ["S", "8j", 0.1107, 0.173, 0.8232]]}}, "notes_on_the_results": {"notes": ["Through its 6 S, Ti shares edges with 6 V, and corners with 8 Sn. Through its 4 S, Sn shares edges with 1 Sn and 2 V, and corners with 4 Ti and 4 V. Through its 6 S, V shares edges with 3 Ti, 2 Sn and 3 V, and corners with 4 Sn.", "The formation energy is relative to ω-Ti (lower in r²SCAN than its usual form), grey Sn, bcc V and orthorhombic S₈.", "In its magnetic order, a distortion strains the crystal by up to 0.6% and shifts atoms by up to 0.03 Å, which is averaged out in the structure that is given."]}, "run_times": {"relaxation_and_ground_state": ["The learned potential PET-OMat, first guess at the structure, which DFT may not use (11 atoms): 9 s on 4 vCPUs (AMD EPYC).", "r²SCAN single point, 2 runs (11 atoms): 15 s (192 k-points, light settings) and 19 s (45 k-points, spin-polarised) on 4 vCPUs (AMD EPYC).", "r²SCAN single point, 25 runs (spin-polarised): from 5 s (11 atoms, 192 k-points, light settings) to 76 s (22 atoms, 224 k-points) on 16 vCPUs (AMD EPYC), summing to 9.5 min.", "r²SCAN relaxation, 4 runs (spin-polarised): from 27 s (11 atoms, 192 k-points, 6 steps) to 62 s (22 atoms, 90 k-points, 5 steps) on 16 vCPUs (AMD EPYC), summing to 3.1 min.", "r²SCAN single point with band energies (22 atoms, 224 k-points, bands at 304 k-points, spin-polarised): 80 s on 16 vCPUs (AMD EPYC).", "r²SCAN single point with density of states (22 atoms, 60 k-points, 480-point k-mesh for the density of states, spin-polarised): 32 s on 16 vCPUs (AMD EPYC).", "r²SCAN+SOC single point with density of states (22 atoms, 60 k-points, 480-point k-mesh for the density of states): 3.0 min on 16 vCPUs (AMD EPYC).", "Together these used 4.7 vCPU-hours."]}}